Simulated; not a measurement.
{"formula": "Sr2As6O11", "space_group": "P1", "property": "Seebeck coefficient against doping and temperature", "of": {"carriers": "electrons"}, "method": {"name": "Boltzmann equation at a constant relaxation time, on HSE06's bands with spin–orbit coupling, as our own script fitted them to its levels and r²SCAN's", "program": "The DFT code and BoltzTraP2 26.3.1", "known_error": "In our only tests with gaps over 1 eV in r²SCAN, on three oxides and TiCoSb, whose gaps reach 2.2 eV, it fell short of all 14 measured coefficients, typically by a third. Our checks add no k-points between the lines that a note describes, so a value can occasionally be off by several times what they show, above all where many bands cross near an edge, as in a supercell."}, "notes": ["Each mass is that of one parabolic band with as many electrons and the same conductivity or Seebeck coefficient.", "While one sign of carrier conducts, the coefficient depends on how the relaxation time changes with energy, and not on its length. The second set of values has scattering in proportion to the density of states, which in doped crystals missed measurements by more, nearly always falling short, and sometimes had the wrong sign.", "The highest power factor is sought among the dopings of 10¹⁷ to 10²¹ per cm³ that give the coefficient the carriers' own sign, and leave the Fermi level within 0.5 eV of the gap.", "Doping only moves the Fermi level in the static crystal's bands, which is crude at 10²¹ per cm³. Phonon drag and polarons are left out, and whether the crystal can be so doped or so heated isn't calculated.", "The remaining notes are on the crystal's structure and ground state.", "The gap in r²SCAN is typically 20 to 30% too narrow, by our tests."], "caution": "Some of these results are doubtful; see the notes after them.", "structure": {"cell": {"a": 5.206, "b": 6.895, "c": 8.998, "alpha": 70.06, "beta": 84.93, "gamma": 82.23}, "sites": [["Sr", "1a", 0, 0, 0], ["Sr", "1a", 0.4536, 0.6241, 0.8458], ["As", "1a", 0.0386, 0.9151, 0.5452], ["As", "1a", 0.4752, 0.7053, 0.3458], ["As", "1a", 0.4963, 0.1886, 0.2569], ["As", "1a", 0.5069, 0.1588, 0.7162], ["As", "1a", 0.9704, 0.4447, 0.1708], ["As", "1a", 0.979, 0.4305, 0.6253], ["O", "1a", 0.0127, 0.6357, 0.9973], ["O", "1a", 0.1131, 0.9737, 0.7042], ["O", "1a", 0.2036, 0.7481, 0.2474], ["O", "1a", 0.2275, 0.2472, 0.1308], ["O", "1a", 0.233, 0.3357, 0.7656], ["O", "1a", 0.3563, 0.773, 0.5235], ["O", "1a", 0.5166, 0.9645, 0.893], ["O", "1a", 0.6258, 0.9482, 0.2361], ["O", "1a", 0.7089, 0.3353, 0.1018], ["O", "1a", 0.7331, 0.3168, 0.7689], ["O", "1a", 0.8899, 0.6741, 0.6577]], "relaxed_in": "r²SCAN", "starting_structure": "a guess, made by putting other elements into another crystal's structure, and relaxing or resizing it with learned potentials"}, "values": {"net_doping_per_cm3": [1e+18, 1e+19, 1e+20, 1e+21], "seebeck_coefficient_microvolt_per_K": {"300 K": [-633, -435, -241, -69], "600 K": [-701, -502, -305, -111], "900 K": [-730, -532, -333, -133]}, "seebeck_coefficient_with_scattering_by_density_of_states_microvolt_per_K": {"300 K": [-592, -395, -206, -54], "600 K": [-672, -474, -277, -87], "900 K": [-705, -506, -308, -109]}, "seebeck_coefficient_by_axis_microvolt_per_K": {"best conducting": {"300 K": [-642, -444, -249, -72], "600 K": [-706, -507, -309, -113], "900 K": [-732, -534, -335, -133]}, "second": {"300 K": [-623, -425, -232, -65], "600 K": [-694, -495, -298, -106], "900 K": [-726, -528, -329, -131]}, "third": {"300 K": [-581, -383, -186, -33], "600 K": [-657, -459, -262, -99], "900 K": [-717, -519, -323, -151]}}, "conductivity_over_relaxation_time_1e18_per_ohm_m_s": {"300 K": [0.011, 0.11, 1.1, 9.3], "600 K": [0.0095, 0.094, 0.93, 8.2], "900 K": [0.008, 0.08, 0.79, 6.9]}, "conductivity_over_relaxation_time_by_axis_1e18_per_ohm_m_s": {"best conducting": {"300 K": [0.022, 0.22, 2.2, 21], "600 K": [0.02, 0.2, 2.0, 18], "900 K": [0.018, 0.18, 1.7, 15]}, "second": {"300 K": [0.0084, 0.083, 0.81, 6.4], "600 K": [0.0068, 0.068, 0.67, 5.6], "900 K": [0.0056, 0.056, 0.55, 4.7]}, "third": {"300 K": [0.002, 0.02, 0.18, 0.72], "600 K": [0.0011, 0.011, 0.11, 0.68], "900 K": [0.00084, 0.0084, 0.081, 0.63]}}, "fermi_level_above_the_conduction_band_bottom_eV": {"300 K": [-0.13, -0.07, 0.0, 0.11], "600 K": [-0.31, -0.19, -0.07, 0.1], "900 K": [-0.51, -0.33, -0.15, 0.07]}, "conductivity_mass_in_electron_masses": {"300 K": [2.6, 2.6, 2.6, 3.0], "600 K": [3.0, 3.0, 3.0, 3.4], "900 K": [3.5, 3.5, 3.6, 4.1]}, "seebeck_mass_in_electron_masses": {"300 K": [3.0, 3.0, 2.9, 2.4], "600 K": [2.5, 2.5, 2.5, 2.0], "900 K": [2.1, 2.1, 2.1, 1.7]}, "highest_power_factor_over_relaxation_time_1e10_W_per_m_K2_s": {"300 K": 7.3, "600 K": 13, "900 K": 14}, "doping_at_that_power_factor_per_cm3": {"300 K": 3e+20, "600 K": 4e+20, "900 K": 5e+20}, "seebeck_coefficient_at_that_power_factor_microvolt_per_K": {"300 K": -162, "600 K": -178, "900 K": -190}, "gap_of_these_bands_eV": 4.26}, "ground_state": {"method": "r²SCAN", "program": "dft", "energy_above_hull_meV_per_atom": 5, "magnetic_order": "none"}, "notes_on_the_results": {"notes": ["The bands are r²SCAN's, corrected by a fit to HSE06's own levels at 40 k-points. Near the edges the fit misses a point that is left out of it by about 2 meV, on average.", "The bands have a gap of 4.26 eV, against a gap of 3.47 eV in r²SCAN with spin–orbit coupling.", "Within 0.3 eV of their bottom, the conduction bands have minima at Γ (one valley).", "The sums count the calculated bands' states within 1.2 eV of the band edges, with BoltzTraP2's limit on the Fermi function's argument (fd._FD_XMAX) set to 60. For the second set, our script finds the mean squared velocity at each energy in bins of 0.005 meV, on up to eight randomly shifted k-meshes.", "BoltzTraP2 interpolated the bands from 674 k-points that symmetry leaves distinct, and misses further points near the edges by about 1 meV. The crystal's lattice planes lie up to 8.4 Å apart, so each k-point near a band edge was put on a line of 16 across the zone, at right angles to those planes. As a check, the sums were repeated with lines of half as many, and with a Fourier series that is smoother from one line to the next, each time with other random shifts. That changes the given tables of Seebeck coefficients and conductivities by 1% or less, with a coefficient's size taken as at least 86 μV/K and at most 500.", "The values without an axis are for grains of all orientations side by side. In so low a symmetry the axes are the conductivity's principal ones, which are found anew at each doping and temperature. It can conduct under 5% as well along the third as it does at best, so the coefficient there is of little use."]}, "run_times": {"this_property": ["r²SCAN+SOC single point with band energies, 5 runs (19 atoms, 36 k-points): from 51 s (bands at 10 k-points) to 88 s (bands at 69 k-points) on 16 vCPUs, summing to 5.5 min.", "Gaussian-process model of a hybrid's correction to the bands, 3 runs: 2 to 3 s each on 4 vCPUs (AMD EPYC), summing to 7 s.", "HSE06+SOC single point with band energies, 4 runs (19 atoms, 18 k-points, light settings): from 85 s to 3.7 min (both of those: bands at 9 k-points) on 32 vCPUs, summing to 11 min.", "r²SCAN+SOC single point with band energies, 6 runs (19 atoms, 36 k-points): from 2.4 min (bands at 75 k-points) to 4.3 min (bands at 74 k-points) on 16 vCPUs (Intel Xeon), summing to 21 min.", "BoltzTraP2, band interpolation and Boltzmann transport, 3 runs (19 atoms, 18 bands): from 31 s (338 irreducible k-points) to 35 s (674 irreducible k-points) on 4 vCPUs (AMD EPYC), summing to 97 s.", "BoltzTraP2, band interpolation and search for valleys (19 atoms, 18 bands, 234 irreducible k-points): 3 s on 4 vCPUs (AMD EPYC).", "Together these used 13 vCPU-hours."]}}